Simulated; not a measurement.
{"formula": "Ti3NiIr2GaAl2", "space_group": "Amm2", "property": "Bader charges", "method": {"name": "r²SCAN, with Bader's analysis of the density", "program": "our DFT code", "known_error": "In our tests on over 100 crystals, our DFT code's and VASP's mean charges of an element differed by 0.01 e in the median, and by about 0.3 e at most, in perchlorates, where our DFT code's match a calculation with all the electrons."}, "notes": ["A Bader charge is not an oxidation state: in a salt it's usually smaller, and in an alloy it also counts how the atoms share the space.", "Our own script averages the atoms' charges, and gives any maximum of the density on a bond between two like atoms of a non-metal or metalloid to those atoms.", "Electrons between the atoms, as in an electride, count as an atom's unless the density has a maximum there.", "The values leave out spin–orbit coupling."], "values": {"mean_charges_e": {"Ti": 1.47, "Ni": -2.35, "Ir": -2.6, "Ga": -0.08, "Al": 1.61}, "mean_basin_volumes_Å3": {"Ti": 9.7, "Ni": 20.9, "Ir": 25.8, "Ga": 14.8, "Al": 7.7}}, "structure": {"cell": {"a": 3.013, "b": 12.26, "c": 7.134}, "sites": [["Ti", "2a", 0, 0, 0], ["Ti", "4d", 0, 0.1929, 0.4121], ["Ni", "2a", 0, 0, 0.6044], ["Ir", "4e", 0.5, 0.1691, 0.1038], ["Ga", "2b", 0.5, 0, 0.3383], ["Al", "4e", 0.5, 0.1313, 0.7408]], "relaxed_in": "r²SCAN", "starting_structure": "a calculated one from the Open Quantum Materials Database"}, "ground_state": {"method": "r²SCAN", "program": "our DFT code", "energy_above_hull_meV_per_atom": 12, "magnetic_order": "none"}, "run_times": {"this_property": ["Our DFT code, r²SCAN single point with Bader charges (9 atoms, 660 k-points): 47 s on 4 vCPUs (AMD EPYC)."]}}